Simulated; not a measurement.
{"formula": "Rb2K2IrO4", "space_group": "C2/m", "property": "effective masses", "method": {"name": "r²SCAN without spin–orbit coupling or phonons, as the bare bands' conductivity masses, averaged over each edge's carriers at 300 K", "program": "The DFT code and BoltzTraP2 26.3.1"}, "notes": ["A carrier's mass is the harmonic mean over directions.", "The distance to the next band is the least at one k-point, among the states within 0.1 eV of the edge.", "The masses are averaged over magnetic domains.", "Spin–orbit coupling on its heavy atoms can change the masses markedly.", "The moments are held in their order, which a real crystal may have lost at 300 K. Another order, even of nearly the same energy, can halve or double a heavy mass.", "Values are capped at 50 mₑ. A heavier mass is only rough, and the interpolation's noise can make it far too light.", "The remaining notes are on the crystal's structure and ground state.", "The magnetic orders were compared without spin–orbit coupling, which is strong on Ir, and can change which is lowest.", "r²SCAN can choose the wrong magnetic order, or give one to a crystal that really has none."], "caution": "Some of these results are doubtful; see the notes after them.", "structure": {"cell": {"a": 9.17, "b": 6.386, "c": 6.433, "beta": 104.08}, "sites": [["Rb", "4i", 0.1908, 0, 0.5871], ["K", "4i", 0.3736, 0, 0.1233], ["Ir", "2a", 0, 0, 0], ["O", "8j", 0.103, 0.2116, 0.1914]], "relaxed_in": "r²SCAN", "starting_structure": "a calculated one from the Open Quantum Materials Database"}, "values": {"electron_mass_mₑ": 9.2, "electron_masses_by_direction_mₑ": {"at 6° from the normal to the ab plane": 4.0, "at 6° from a": 22, "along b": 37}, "electron_density_of_states_mass_mₑ": 9.8, "effective_density_of_conduction_states_at_300_K_per_cm3": 7.7e+20, "distance_to_the_next_conduction_band_of_its_spin_eV": 0.0, "hole_mass_mₑ": 33, "hole_masses_by_direction_mₑ": {"at 2° from a": 20, "along b": 33, "at 2° from the normal to the ab plane": "over 50"}, "hole_density_of_states_mass_mₑ": 15, "effective_density_of_valence_states_at_300_K_per_cm3": 1.4e+21, "distance_to_the_next_valence_band_of_its_spin_eV": 0.51}, "ground_state": {"method": "r²SCAN", "program": "dft", "energy_above_hull_meV_per_atom": 7, "magnetic_order": "antiferromagnetic"}, "notes_on_the_results": {"notes": ["Holes: 19.7 mₑ at 2° from a, 33.1 along b and 110 at 2° from the normal to the ab plane, with a harmonic mean of 33.4. Their density-of-states mass, with all bands and valleys, is 14.7 mₑ. At the edge's own wavevector, the next band of its spin lies 0.59 eV lower. Among the states within 0.1 eV of the edge, that vertical distance falls to about 0.51 eV.", "The gap of these bands, 1.02 eV, is well under HSE06's, 2.34, so their edges may be other states than the real ones, or have other shapes.", "The magnetic cell is twice as large as the crystal's primitive cell. That folds the bands, so the next band can be the same one, brought from another wavevector.", "The remaining notes are on the crystal's structure and ground state.", "The crystal lies 7 meV per atom above another structure of this formula, one from OQMD in space group C2/m too but with its atoms arranged differently.", "Without a U, the gap in r²SCAN of a compound with moments on an open d shell can be several times too narrow."], "on_the_method": {"known_error": "We have no test on magnets or on bands as narrow as its electrons' and holes', whose masses depend strongly on the functional, and whose real carriers often hop as small polarons."}}, "run_times": {"this_property": ["r²SCAN single point with band energies, 5 runs (18 atoms, 120 k-points, spin-polarised): from 47 s (bands at 82 k-points) to 2.6 min (bands at 320 k-points) on 16 vCPUs (Intel Xeon), summing to 7.7 min.", "BoltzTraP2, band interpolation and Boltzmann transport (18 atoms, 6 bands, 461 irreducible k-points): 6 s on 4 vCPUs (AMD EPYC).", "Together these used 2.0 vCPU-hours."]}}